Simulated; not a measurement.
{"formula": "Hg2P3Cl", "space_group": "C2/c", "property": "surface energy and band edges", "of": {"face": "(1 1 -1)", "termination": "Hg, with Cl at 0.21 Å beneath it as cut"}, "method": {"name": "r²SCAN on a slab, with HSE06 for the band edges that are marked so", "program": "dft", "known_error": "In our tests on ten faces, ionisation energies were on average 0.4 eV off in HSE06 and 0.8 in r²SCAN, and up to 1.1 and 1.7 too low (MgO), and seven faces' affinities 0.3 and 0.4 eV off on average, and up to 0.9 and 1.2; the surface energy is untested."}, "notes": ["The band edges given are the crystal's own.", "Broken P–P bonds may be left dangling, and a face that rebonds can have a far lower energy and other band edges.", "The surface stress is rough: in our test on one face of a metal, it went from 0.8 to 1.9 N/m with the mesh and the thickness.", "The cut breaks 7.3 Hg–Cl (3.04 to 3.45 Å), 3.7 Hg–P (2.46 Å) and 1.8 P–P (2.20 Å) bonds per nm², for the two new faces together.", "The slab is bare and stoichiometric. A learned potential (PET-OMat) chose its cut and starting positions, from which r²SCAN relaxed it, with its middle held. A reconstruction may have been missed.", "The values leave out spin–orbit coupling.", "The remaining notes are on the crystal's structure and ground state.", "The gap in r²SCAN is typically 20 to 30% too narrow, by our tests."], "caution": "Some of these results are doubtful; see the notes after them.", "structure": {"cell": {"a": 7.902, "b": 8.888, "c": 7.697, "beta": 97.99}, "sites": [["Hg", "8f", 0.2238, 0.1352, 0.1673], ["P", "4e", 0, 0.306, 0.25], ["P", "8f", 0.117, 0.4426, 0.4736], ["Cl", "4e", 0, 0.8722, 0.25]], "relaxed_in": "r²SCAN", "starting_structure": "a calculated one from the Materials Project", "slab": {"atoms": 60, "thickness_A": 24.5, "surface_cell": {"a": 5.95, "b": 9.28, "gamma": 98.7}}}, "values": {"surface_energy_J_per_m2": 0.57, "ionisation_energy_eV": 5.81, "electron_affinity_eV": 4.43, "ionisation_energy_hse06_eV": 6.03, "electron_affinity_hse06_eV": 4.29, "work_function_eV": 5.58, "gap_at_face_eV": 0.0, "tensile_surface_stress_averaged_over_directions_N_per_m": 0.5, "outer_atoms_move_out_from_slab_middle_A": {"Hg": -0.66}}, "ground_state": {"method": "r²SCAN", "program": "dft", "energy_above_hull_meV_per_atom": 0, "magnetic_order": "none"}, "notes_on_the_results": {"notes": ["Relaxing moves Hg atoms by up to 1.3 Å, so the values are of a face that has rearranged, and may no longer end as it was cut.", "The face has states of its own at the Fermi level. Moments or a larger reconstruction could open a gap and lower the energy.", "HSE06 was run on a mesh that is coarse for a slab with no gap, so its band edges are less sure.", "Another cut of this face, which the learned potential puts about as low or lower, wasn't calculated to the end or failed a check."]}, "run_times": {"this_property": ["The learned potential PET-OMat, first guess at the structure, which DFT may not use (12 atoms): 10 s on 4 vCPUs (AMD EPYC).", "The learned potential PET-OMat, screening and relaxations of candidate slabs, 3 runs (at most 128 atoms): from 85 s (1 face) to 9.7 min (15 faces) on 16 vCPUs (AMD EPYC), summing to 13 min.", "r²SCAN single point, 10 runs: from 14 s (24 atoms, 12 k-points, cell with vacuum) to 3.0 min (60 atoms, 60 k-points, cell with vacuum) on 16 vCPUs (AMD EPYC), summing to 8.9 min.", "r²SCAN single point, 5 runs: from 12 s (12 atoms, 60 k-points) to 37 s (36 atoms, 4 k-points, cell with vacuum) on 4 vCPUs (AMD EPYC), summing to 95 s.", "r²SCAN relaxation in a fixed cell, 7 runs (cell with vacuum): from 20 s (24 atoms, 9 k-points, 8 steps) to 2.1 min (60 atoms, 28 k-points, 7 steps) on 16 vCPUs (AMD EPYC), summing to 6.2 min.", "HSE06 single point with band energies (12 atoms, 63 k-points, bands at 3 k-points): 23 s on 16 vCPUs (AMD EPYC).", "r²SCAN single point with band energies, 2 runs (12 atoms, bands at 1 k-point): 8 s (30 k-points) and 10 s (63 k-points) on 4 vCPUs (AMD EPYC).", "r²SCAN single point with band energies, 2 runs (cell with vacuum): 45 s (36 atoms, 12 k-points, bands at 29 k-points) and 61 s (60 atoms, 9 k-points, bands at 16 k-points) on 16 vCPUs (AMD EPYC).", "HSE06 single point, 3 runs (cell with vacuum): from 33 s (24 atoms, 6 k-points) to 2.3 min (36 atoms, 12 k-points) on 16 vCPUs (AMD EPYC), summing to 3.9 min.", "Together these used 9.2 vCPU-hours.", "These runs were for 4 cuts of its faces together."]}}